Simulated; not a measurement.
{"formula": "CaFeGe2O6", "space_group": "C2/c", "property": "electric field gradients and quadrupole couplings", "method": {"name": "r²SCAN+U (U = 2.5 eV on Fe)", "program": "dft", "known_error": "In our tests on 74 crystals, none a known magnet or with a U, 83 quadrupole couplings lay typically 10% from the measured ones, but small ones can be far off, and in four salts with nearly degenerate d orbitals Fe's Mössbauer splittings were mostly 1.6 to 3 times too large."}, "notes": ["The gradients are for atoms at rest. Vzz is the tensor's principal value of largest size. A coupling is the size of eQVzz/h, for the isotope's tabulated quadrupole moment Q (Stone, IAEA, INDC(NDS)-0833, 2021). A site's number counts its element's sites in the structure's order.", "The gradients are those of the magnetic state, whose order, uneven filling of the orbitals or slight distortion can give a site a gradient or an asymmetry that the structure's symmetry forbids. Where it makes a site's atoms differ, the largest is given. An NQR line leaves out the hyperfine field of that order, which would split it.", "The remaining notes are on the crystal's structure and ground state.", "In our tests on oxides, the gap in r²SCAN with a U missed measured ones by 0.5 eV on average, and was about as often too wide as too narrow.", "r²SCAN+U can choose the wrong magnetic order, or give one to a crystal that really has none."], "caution": "Some of these results are doubtful; see the notes after them.", "values": {"sites": {"Ca": {"Vzz_1e21_V_per_m2": -2.67, "asymmetry": 0.94, "isotope": "43Ca", "quadrupole_coupling_size_MHz": 2.64, "highest_NQR_line_MHz": 0.511}, "Fe": {"Vzz_1e21_V_per_m2": 19.9, "asymmetry": 0.16}, "Ge": {"Vzz_1e21_V_per_m2": -11.5, "asymmetry": 0.56, "isotope": "73Ge", "quadrupole_coupling_size_MHz": 54.7, "highest_NQR_line_MHz": 8.89}, "O1": {"Vzz_1e21_V_per_m2": 9.86, "asymmetry": 0.22, "Vzz_axis": "towards a neighbouring Ge", "isotope": "17O", "quadrupole_coupling_size_MHz": 6.11, "highest_NQR_line_MHz": 1.81}, "O2": {"Vzz_1e21_V_per_m2": 10.4, "asymmetry": 0.14, "Vzz_axis": "towards a neighbouring Ge", "isotope": "17O", "quadrupole_coupling_size_MHz": 6.42, "highest_NQR_line_MHz": 1.92}, "O3": {"Vzz_1e21_V_per_m2": 9.93, "asymmetry": 0.59, "Vzz_axis": "at 25° to its shortest bond (to Ge)", "isotope": "17O", "quadrupole_coupling_size_MHz": 6.15, "highest_NQR_line_MHz": 1.74}}}, "structure": {"cell": {"a": 10.187, "b": 9.055, "c": 5.433, "beta": 103.82}, "sites": [["Ca", "4e", 0, 0.1948, 0.25], ["Fe", "4e", 0, 0.588, 0.25], ["Ge", "8f", 0.2139, 0.0985, 0.7713], ["O", "8f", 0.1116, 0.4053, 0.142], ["O", "8f", 0.1324, 0.2581, 0.6521], ["O", "8f", 0.1427, 0.0332, 0.0232]], "relaxed_in": "r²SCAN+U (U = 2.5 eV on Fe)", "starting_structure": "a calculated one from the Materials Project"}, "ground_state": {"method": "r²SCAN+U", "program": "dft", "energy_above_hull_meV_per_atom": 6, "magnetic_order": "antiferromagnetic"}, "notes_on_the_results": {"notes": ["By Löwdin's projections, O1's p orbital along the axis of Vzz holds 1.55 electrons, and the two across it 1.79 each on average; O2's p orbital along the axis of Vzz holds 1.54 electrons, and the two across it 1.79 each on average; O3's p orbital along the axis of Vzz holds 1.52 electrons, and the two across it 1.78 each on average. These counts move charge from anions to cations, so they compare only between sites with like neighbours, and to about 0.03 electron. In our tests such counts followed large changes of a gradient, but not always those of about 10%.", "Where the asymmetry is near 1, Vzz's sign and axis say little.", "The remaining notes are on the crystal's structure and ground state.", "The crystal's relaxation began in space group P-1 with 20 atoms in the primitive cell, and ended within 0.03 Å of the higher symmetry of space group C2/c.", "The electrons with a U may settle in several states, and this is the lowest that a search found in this cell."]}, "run_times": {"this_property": ["r²SCAN+U single point with electric field gradients (40 atoms, 96 k-points, spin-polarised): 2.9 min on 16 vCPUs (AMD EPYC).", "r²SCAN+U single point (40 atoms, 96 k-points, spin-polarised): 2.6 min on 16 vCPUs (AMD EPYC).", "Together these used 88 vCPU-minutes."]}}